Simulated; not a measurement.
{"step": "SiH2CH3* → SiHCH3* + H*", "face": "CsCl-type RuSi(110)", "about": "Part of a network of reactions for the thermal atomic layer deposition of RuSi on itself. The slab was cut from the crystal at rev-vdW-DF2's lattice (a = 2.931 Å), and is 6.3 Å thick, with its lowest 50% of atoms held and Ru and Si outermost. In rev-vdW-DF2 it had the lowest surface energy of 8 endings of 5 low-index faces that aren't polar, each in its smallest cell, at chemical potentials midway between those of the film's equilibria with its two neighbouring solids. In rev-vdW-DF2's tests of this slab with Cl, CO and an adatom, a finer k-mesh than the energies' moved an energy of adsorption by up to 0.03 eV (1.5%), a wider cell (where the site was the same) by 0.02 eV (1.1%), and more held layers by 0.04 eV (2.2%), where the percentages are of those energies' mean size. The film is taken to be this form of the crystal, though it may grow in another, or be amorphous.", "method": "Plane-wave PAW DFT in our DFT code. rev-vdW-DF2 made the structures and vibrations, from starts that learned potentials proposed, and r²SCAN+rVV10, optB88-vdW and RPBE are single points on those structures. optB88-vdW is close kin to rev-vdW-DF2, so their agreement shows little, and RPBE has no dispersion, so it binds large fragments too weakly. A star marks what is adsorbed. Each fragment is alone in its cell on a clean face, where a film that grows is crowded and rough. Energies are electronic, with no zero-point energy unless they say so. The slab is Ru32Si32, with its lowest 32 atoms held, in a cell of 0.97 nm² by 22.5 Å, with a dipole correction. Its k-mesh is 2×2 shifted for structures and 3×3 for energies, which are extrapolated from a Gaussian smearing of 0.2 eV. Each energy had a search for lower electronic states. rev-vdW-DF2's also tested for a magnet, and the other methods have spin only where it found one. Wavenumbers are with the slab held still, so by the reduced mass the stretch of a bond to one of its atoms is too low, by up to about half where that atom is much the lighter. Reactants and products are each at their lowest found, and apart, from runs that aren't among those timed here. Atoms count as bonded within 1.22 times the sum of their covalent radii plus 0.1 Å, and hollows of different stacking aren't told apart.", "search": "The learned potential PET-MAD began 18 scans and 40 guesses with the bonds half made, and refined the lowest, which it also tried at 24 other places. Another learned potential climbed from 32 copies of the lowest tops. DFT tried 1 of the lowest paths, and a lower one may exist. Moves between sites and conformers are taken to be faster than the step. One calculator jumped between all these structures, which is the likely cause of any warning on its trajectory's energy.", "known_errors": ["Against 15 barriers of small molecules on Ru, Rh, Ir and NiAl, derived from measurements (three are those of functionals that match molecular beams, one of them RPBE), the mean absolute error was 0.41 eV (46% of the mean size) in rev-vdW-DF2, 0.50 (55%) in r²SCAN+rVV10, 0.35 (39%) in optB88-vdW and 0.16 (18%) in RPBE. On average rev-vdW-DF2 put the 7 from the gas 0.56 eV (77%) too low, the 5 splittings on the surface 0.29 eV (31%) too low and the 3 recombinations 0.28 eV (22%) too high. In rev-vdW-DF2, 29 differences between them of over 0.2 eV (0.87 on average) were 58% off, and 86% had the right sign. So rev-vdW-DF2 missed our pass mark (0.2 eV and 25%, with differences under 50% off and 85% right in sign). RPBE met it. Trends between faces are barely tested. No measured case had a halogen, a precursor or a large ligand, or was on Mo or a silicide.", "A random 162 steps were searched again on PET-MAD alone, about three times as hard and from another seed. In rev-vdW-DF2 its top was over 0.1 eV lower (about 14% of a typical barrier) in 24, and that much higher in 11. Only 10 of the lower ones were converged saddles that lead to the products, and those were at most 0.5 eV lower.", "As a test of the program alone, VASP made r²SCAN+rVV10 single points on the same structures for 1099 steps of smaller fragments without spin. Its barriers differed from our DFT code's by a mean 0.004 eV (0.6% of their mean size), and by at most 0.03."], "outcome": "The top is a saddle that was converged on DFT's forces, with a negative curvature along its mode. DFT relaxations from its two sides gave the structures before and after it. Those could stop at 0.05 eV/Å, so either may be a shelf and no true minimum.", "top_above_the_reactants_eV": {"rev-vdW-DF2": 0.56, "r²SCAN+rVV10": 0.54, "optB88-vdW": 0.68, "RPBE": 0.66, "range": "0.14 eV, 23% of their mean size (0.14 eV without RPBE)"}, "reaction_energy_eV": {"rev-vdW-DF2": 0.23, "r²SCAN+rVV10": 0.17, "optB88-vdW": 0.32, "RPBE": 0.3, "range": "0.15 eV, 59% of their mean size (0.15 eV without RPBE)", "signs": "agree"}, "rates": {"about": "By transition-state theory, at kT/h over the highest in free energy of the top and the two sides, with no tunnelling, diffusion or count of equivalent paths. Where two fragments meet, a constant is per site, and is to be multiplied by both coverages. The adsorbate's atoms vibrate harmonically on a rigid slab, with imaginary modes and those under 50 cm⁻¹ raised to that, which understates the entropy of what is loosely bound.", "°C": [200, 300, 400], "forward": {"rev-vdW-DF2_zero_point_change_to_the_top_eV": -0.11, "rev-vdW-DF2_prefactor_over_the_top_at_300_°C_per_s": "1.4e+13", "log10_rate_constant_per_s": {"rev-vdW-DF2": [8.3, 9.2, 9.9], "r²SCAN+rVV10": [8.5, 9.4, 10.0], "optB88-vdW": [7.0, 8.1, 9.0], "RPBE": [7.2, 8.3, 9.1], "range": [1.5, 1.3, 1.0], "range_without_RPBE": [1.5, 1.3, 1.0]}}, "backward": {"rev-vdW-DF2_zero_point_change_to_the_top_eV": -0.05, "rev-vdW-DF2_prefactor_over_the_top_at_300_°C_per_s": "7.2e+12", "log10_rate_constant_per_s": {"rev-vdW-DF2": [9.8, 10.3, 10.7], "r²SCAN+rVV10": [9.4, 10.1, 10.5], "optB88-vdW": [9.5, 10.1, 10.6], "RPBE": [9.4, 10.0, 10.5], "range": [0.4, 0.3, 0.2], "range_without_RPBE": [0.4, 0.2, 0.2]}}}, "in_rev-vdW-DF2": {"apart": {"SiH2CH3*": "Si to 2 Ru; H to 1 Ru", "SiHCH3*": "Si to 2 Ru and 1 Si; H to 1 Ru", "H*": "H to 1 Ru"}, "along_the_path": {"before": {"eV_against_the_top_on_the_structures_mesh": -0.33, "parting_Si5–H6_Å": 1.8, "bonded": "Si to 2 Ru and 1 Si; H to 1 Ru (×2)"}, "top": {"eV_against_the_top_on_the_structures_mesh": 0.0, "parting_Si5–H6_Å": 3.38, "bonded": "Si to 2 Ru and 1 Si; H to 1 Ru (×2)"}, "after": {"eV_against_the_top_on_the_structures_mesh": -0.27, "parting_Si5–H6_Å": 4.39, "bonded": "Si to 2 Ru and 1 Si; H to 1 Ru (×2)"}}, "at_the_top": {"bonds_to_the_slab_Å": {"Si5–Ru(s)": [2.33, 2.4], "Si5–Si(s)": [2.4], "H6–Ru(s)": [1.7], "H7–Ru(s)": [1.71]}, "own_bonds_Å": {"C1–H2": 1.1, "C1–H3": 1.1, "C1–H4": 1.1, "C1–Si5": 1.87, "Si5–H7": 1.79}, "bader_charge_e": 0.17, "bader_charges_e": {"C1": -0.73, "H2": 0.04, "H3": 0.04, "H4": 0.04, "Si5": 1.32, "H6": -0.17, "H7": -0.37}, "work_function_eV": {"clean": 5.14, "with_it": 4.42}, "d_band_centre_of_the_bonded_atoms_when_clean_eV": -1.33, "largest_move_of_a_slab_atom_Å": 0.21, "wavenumbers_cm-1": "487i 82 99 133 181 232 233 290 413 708 723 742 857 1219 1389 1393 1538 1675 2942 3021 3036", "structure_Å": "C1 0.00 0.00 3.49; H2 -0.78 0.48 4.10; H3 0.97 0.46 3.74; H4 0.03 -1.07 3.74; Si5 -0.37 0.24 1.68; H6 0.77 3.39 1.21; H7 -1.89 -0.71 1.70; Si(s) 0.99 -0.76 -0.03; Ru(s) -1.84 -0.65 -0.01; Ru(s) -0.16 1.79 -0.05; Ru(s) 1.63 4.04 -0.11"}}, "run_times": ["a search for a fragment's poses with the learned potential PET-MAD (71 atoms): 191 s on 16 vCPUs (AMD EPYC).", "a search for a step's saddles with the learned potential PET-MAD (71 atoms): 1,076 s on 16 vCPUs (AMD EPYC).", "rev-vdW-DF2 search for a saddle and its ends in our DFT code, with the learned potential PET-MAD choosing the steps (71 atoms): 373 s on 16 vCPUs (AMD EPYC).", "rev-vdW-DF2 relaxation of a slab in our DFT code (64 atoms): 22 s on 16 vCPUs (AMD EPYC).", "rev-vdW-DF2 single point on a slab in our DFT code, with a search for lower electronic states, 3 runs (64 to 71 atoms): 13 to 194 s each on 16 vCPUs (AMD EPYC).", "r²SCAN+rVV10 single point on a slab in our DFT code, with a search for lower electronic states, 2 runs (64 to 71 atoms): 57 to 99 s each on 16 vCPUs (AMD EPYC).", "optB88-vdW single point on a slab in our DFT code, with a search for lower electronic states, 2 runs (64 to 71 atoms): 25 to 48 s each on 16 vCPUs (AMD EPYC).", "RPBE single point on a slab in our DFT code, with a search for lower electronic states, 2 runs (64 to 71 atoms): 15 to 32 s each on 16 vCPUs (AMD EPYC).", "searches for saddles and their ends with a learned potential, and not DFT (71 atoms): 17 s on one shared H100.", "rev-vdW-DF2 force constants of an adsorbate by finite differences in our DFT code, 2 runs (71 atoms): 218 to 328 s each on 16 vCPUs (AMD EPYC)."]}